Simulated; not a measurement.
{"series": "Fluorite oxides, in a cell of 32 formula units, as a (101) film at -3% strain", "what_changes": "the host", "about": "These values are gathered from the members' own records, and the series may have further members that aren't given here. A pair of members is compared in the methods that have both. The methods disagree on it if two put it in opposite orders, each by more than any stated margin, and it's otherwise too close to tell if one is within that margin. Signs are counted likewise. A percentage is null where the mean size is within the margin. Agreement between methods doesn't show that they're right.", "quantities": [{"quantity": "the monoclinic (P2₁/c) phase's energy over that of the polar phase in the film's named orientation, in meV per formula unit"}, {"quantity": "the tetragonal (P4₂/nmc) phase's energy over that of the polar phase in the film's named orientation, in meV per formula unit"}, {"quantity": "the best-oriented polar phase's energy over that of the polar phase in the film's named orientation, in meV per formula unit"}, {"quantity": "the polar phase's gap, in eV", "methods_and_checks": ["DFT, from structures that the learned potential PET-MAD proposed. Each semilocal functional has its own relaxations, and any other method is a single point on those of r²SCAN+rVV10. A film is a bulk cell, strained from its own composition's stress-free polar phase. The gap counts a defect's level. The nearest checks against measurements follow. The HSE06 gap, against a film of Hf0.5Zr0.5O2: 6% too high on 1 value (mark 10%). This met our marks."], "members": [{"member": "Hf0.5Zr0.5O2"}, {"member": "HfO2"}, {"member": "ZrO2"}], "agreement": {"margin": 0.03, "all methods": {"on_each_member's_sign": {"agree": 3, "disagree": 0}, "on_each_pair's_order": {"agree": 3, "disagree": 0}}}}, {"quantity": "the barrier to uniform reversal by the tetragonal structure, in meV per formula unit"}, {"quantity": "the barrier to uniform reversal across the cation planes, in meV per formula unit"}, {"quantity": "the barrier on the lowest free path found, in meV per formula unit"}, {"quantity": "the polarisation that reverses by the tetragonal structure, in μC/cm²", "methods_and_checks": ["DFT, from structures that the learned potential PET-MAD proposed. Each semilocal functional has its own relaxations, and any other method is a single point on those of r²SCAN+rVV10. A film is a bulk cell, strained from its own composition's stress-free polar phase. The nearest checks against measurements follow, for r²SCAN+rVV10. The polarisation by the tetragonal route, against spontaneous ones inferred from Y-doped HfO2 films: 12% off on 3 values (mark 20%). This met our marks. That polarisation, against √3 times the remanent one of (111) HfO2 films with Ce, Y or Zr: 2.1 times as large on 5 values (mark 20%); the changes are 46% off; 2 of 2 go the right way. This missed our marks. A remanent value counts only the part of a film that is polar and switches."], "members": [{"member": "Hf0.5Zr0.5O2"}, {"member": "HfO2"}, {"member": "ZrO2"}], "agreement": {"margin": 0.3, "all methods": {"on_each_member's_sign": {"agree": 3, "disagree": 0}, "on_each_pair's_order": {"agree": 1, "disagree": 0, "too_close_to_tell": 2}}}}, {"quantity": "the polarisation that reverses across the cation planes, in μC/cm²", "methods_and_checks": ["DFT, from structures that the learned potential PET-MAD proposed. Each semilocal functional has its own relaxations, and any other method is a single point on those of r²SCAN+rVV10. A film is a bulk cell, strained from its own composition's stress-free polar phase. The nearest checks against measurements follow, for r²SCAN+rVV10. The polarisation by the tetragonal route, against spontaneous ones inferred from Y-doped HfO2 films: 12% off on 3 values (mark 20%). This met our marks. That polarisation, against √3 times the remanent one of (111) HfO2 films with Ce, Y or Zr: 2.1 times as large on 5 values (mark 20%); the changes are 46% off; 2 of 2 go the right way. This missed our marks. A remanent value counts only the part of a film that is polar and switches."], "members": [{"member": "Hf0.5Zr0.5O2"}, {"member": "HfO2"}, {"member": "ZrO2"}], "agreement": {"margin": 0.3, "all methods": {"on_each_member's_sign": {"agree": 3, "disagree": 0}, "on_each_pair's_order": {"agree": 3, "disagree": 0}}}}]}